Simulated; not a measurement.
{"series": "A radical breaks one of a surface atom's bonds (the etchant: H; the surface: Si₀.₅Ge₀.₅(100)-(2×1), with one X on each dimer atom; the site: atom 49, (*Si)SiX₃; the bond: to *Si (a back bond); the atom's end groups: X₃; the atom's bonds to the solid: 1; the atom that the radical attacks: the reacting one; the earlier steps: 2 × X₂)", "what_changes": "the halogen X", "about": "These values are gathered from the members' own records, and the series may have further members that aren't given here. A pair of members is compared in the methods that have both. The methods disagree on it if two put it in opposite orders, each by more than any stated margin, and it's otherwise too close to tell if one is within that margin. Signs are counted likewise. A percentage is null where the mean size is within the margin. Agreement between methods doesn't show that they're right.", "quantities": [{"quantity": "the reaction energy, in eV", "methods_and_checks": [{"for": ["F"], "about": "Plane-wave PAW DFT on slabs in the DFT code, with no zero-point terms. A learned potential proposed the structures, r²SCAN+rVV10 converged them, and any other method is a single point on those. For five abstractions of H from silanes and germane by H or Br atoms in the gas, whose measured activation energies are 0.03 to 0.22 eV, r²SCAN+rVV10 and HSE06-D3(BJ) gave no barrier, and CCSD(T) on r²SCAN+rVV10's paths was 67% too low, so all missed our mark. The highest step of one atom's removal didn't predict the measured activation energies of eight whole etches of Si and SiO₂, and missed our mark. Three of those, all by halogens or their atoms, had a stage for which no path to a stable product was found, and the other five were off by 0.8 eV on average (about 80%). RPBE has no dispersion term, so can put a state that dispersion binds, as it does a large adsorbed molecule, far too high. The methods' agreement is therefore also counted without it."}, {"for": ["Cl"], "about": "Plane-wave PAW DFT on slabs in the DFT code, with no zero-point terms. A learned potential proposed the structures, r²SCAN+rVV10 converged them, and any other method is a single point on those. For five abstractions of H from silanes and germane by H or Br atoms in the gas, whose measured activation energies are 0.03 to 0.22 eV, r²SCAN+rVV10 and HSE06-D3(BJ) gave no barrier, and CCSD(T) on r²SCAN+rVV10's paths was 67% too low, so all missed our mark. The highest step of one atom's removal didn't predict the measured activation energies of eight whole etches of Si and SiO₂, and missed our mark. Three of those, all by halogens or their atoms, had a stage for which no path to a stable product was found, and the other five were off by 0.8 eV on average (about 80%). RPBE has no dispersion term, so can put a state that dispersion binds, as it does a large adsorbed molecule, far too high. The methods' agreement is therefore also counted without it. A value “on a cluster” is a hybrid's on the slab, corrected to the named method on a cluster that is cut from it, and so isn't independent of that hybrid's."}], "members": [{"member": "F", "note": "Its own record lists a doubt. Earlier steps left its group in a pit, and the value includes the relief of any strain there.", "r²SCAN+rVV10": -1.4, "HSE06-D3(BJ)": -1.45, "rev-vdW-DF2": -1.69, "RPBE": -2.45}, {"member": "Cl", "note": "Its own record lists a doubt. Earlier steps left its group in a pit, and the value includes the relief of any strain there. Its layer is crowded, and the value includes that strain or its relief.", "r²SCAN+rVV10": -3.49, "HSE06-D3(BJ)": -3.25, "rev-vdW-DF2": -3.44, "RPBE": -5.15}], "agreement": {"margin": 0.03, "all methods but RPBE": {"on_each_member's_sign": {"agree": 2, "disagree": 0}, "on_each_pair's_order": {"agree": 1, "disagree": 0}}, "all methods": {"on_each_member's_sign": {"agree": 2, "disagree": 0}, "on_each_pair's_order": {"agree": 1, "disagree": 0}}, "HSE06-D3(BJ) against r²SCAN+rVV10": {"on_each_member's_sign": {"agree": 2, "disagree": 0}, "on_each_pair's_order": {"agree": 1, "disagree": 0}, "mean_difference": 0.095, "mean_absolute_difference_as_percent_of_the_mean_size": 5.9, "mean_absolute_difference_in_changes_between_members_as_percent_of_their_mean_size": 13.9}, "rev-vdW-DF2 against r²SCAN+rVV10": {"on_each_member's_sign": {"agree": 2, "disagree": 0}, "on_each_pair's_order": {"agree": 1, "disagree": 0}, "mean_difference": -0.12, "mean_absolute_difference_as_percent_of_the_mean_size": 7.0, "mean_absolute_difference_in_changes_between_members_as_percent_of_their_mean_size": 16.3}, "RPBE against r²SCAN+rVV10": {"on_each_member's_sign": {"agree": 2, "disagree": 0}, "on_each_pair's_order": {"agree": 1, "disagree": 0}, "mean_difference": -1.36, "mean_absolute_difference_as_percent_of_the_mean_size": 55.4, "mean_absolute_difference_in_changes_between_members_as_percent_of_their_mean_size": 29.2}}}]}